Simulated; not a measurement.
{"formula": "MgInGa6", "space_group": "Pmm2", "property": "optical response and colour of a metal", "method": {"name": "r²SCAN", "program": "dft", "known_error": "In our tests on 21 metals, its reflectance near 633 nm missed the measured one by 4 percentage points in the median, but by 19 to 28 in copper, TiN and AuAl₂, and in an earlier test by 38 in VN."}, "notes": ["The spectrum is that of independent particles, without local fields or spin–orbit coupling. The free electrons' damping isn't calculated, but taken as 0.1 eV. The transitions between bands are smeared by 0.1 eV, and their lifetimes, which would smooth peaks and dips, are left out.", "A reflectance is a flat surface's at normal incidence, and the colour is that of its mirror reflection in daylight. They and ε are means over polarisations. The film is free-standing and has that mean ε, and the sunlight is AM1.5G. The sphere is far smaller than the wavelength, and a value for a range is a mean over photon energy. The dip is the lowest clear local minimum from 390 to 750 nm, and its place is only rough.", "The lowest plasmon is taken as the first energy at which ε₁ rises through zero with an ε₂ under 2, or under 5 if that zero is sharp. The strongest peak of energy loss can lie far higher. Over 8 eV ε₁ often grazes zero, so the plasmon can be many eV wide, and another zero could have counted. Its energy hasn't been tested against measurement."], "caution": "The crystal's structure or ground state is in some doubt; see the notes after the results.", "structure": {"cell": {"a": 3.979, "b": 6.219, "c": 6.387}, "sites": [["Mg", "1a", 0, 0, 0], ["In", "1d", 0.5, 0.5, 0.1042], ["Ga", "1b", 0, 0.5, 0.7695], ["Ga", "1c", 0.5, 0, 0.3273], ["Ga", "2g", 0, 0.2843, 0.3979], ["Ga", "2h", 0.5, 0.2095, 0.7084]], "relaxed_in": "r²SCAN", "starting_structure": "a calculated one from the Alexandria database"}, "values": {"unscreened_plasma_energy_of_free_electrons_eV": 7.13, "least_unscreened_plasma_energy_over_polarisations_eV": 5.78, "polarisation_of_plasmon_and_onset": "along a", "lowest_plasmon_eV": 13.11, "interband_onset_eV": null, "reflectance_percent": {"450 nm": 81, "550 nm": 81, "633 nm": 81, "650 nm": 81}, "permittivity_at_633_nm": {"ε1": -34, "ε2": 31}, "dip_in_reflectance": {"wavelength_nm": 490, "reflectance_percent": 79}, "interband_ε2": {"0.5 eV": 163, "0.75 eV": 134, "1 eV": 95, "1.25 eV": 60, "1.5 eV": 47, "2 eV": 29, "3 eV": 12, "5 eV": 2.1}, "plasmonic_quality_−ε1/ε2_at_633_nm": 1.1, "colour_CIELAB": {"L*": 92, "a*": 0, "b*": 0, "C*": 1}, "sunlight_absorbed_by_an_opaque_piece_percent": 17, "daylight_through_a_10_nm_film_percent": 11, "width_of_hyperbolic_range_eV": 0.0, "absorption_of_a_small_sphere_in_water_um2_per_um3": {"400 to 700 nm": 5.5, "700 to 1350 nm": 1.6}, "mean_interband_ε2_from_800_to_2500_nm": 96}, "ground_state": {"method": "r²SCAN", "program": "dft", "energy_above_hull_meV_per_atom": 95, "magnetic_order": "none"}, "notes_on_the_results": {"notes": ["The free electrons' plasma energy is 7.13 eV (8.2 along a, 7.2 along b and 5.8 along c). The plasmon is given for light polarised along a, where the crystal conducts best. With the transitions between bands, the lowest plasmon lies at 13.11 eV, where that polarisation's ε₁ rises through zero and ε₂, with the free electrons' part, is 0.11.", "For light polarised along a, the ε₂ of the transitions between bands is already over 1 at 0.3 eV, the lowest energy that is looked at, so no onset is given. A clear window, in which it stays under 1 just above the plasmon, is looked for only where the plasmon lies under 5 eV.", "At 633 nm, by axis, ε is −27 + 27i along a, −48 + 24i along b and −26 + 40i along c. Depending on the polarisation, it reflects 79% along a, 88% along b and 76% along c, a contrast of 12 points.", "The absorption of a small sphere of it in water has no strong, clear peak between 0.5 and 5 eV, but rises to 50 μm² per μm³ by 5 eV. The sphere's plasmon needs ε₁ near −3.5 and a small ε₂.", "The remaining notes are on the crystal's structure and ground state.", "The crystal's relaxation moved far from the starting structure."]}, "run_times": {"this_property": ["r²SCAN single point with independent-particle optics (8 atoms, 400 k-points, 200-point k-mesh for the optics, 99 bands, k·p interpolation between the k-points): 1.9 min on 4 vCPUs (Intel Xeon)."]}}